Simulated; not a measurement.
{"formula": "La4N2Se3", "space_group": "C2/c", "property": "point defect", "of": {"defect": "Se on N's site"}, "method": {"name": "HSE06 supercell at one k-point, with the atoms held where r²SCAN+rVV10 left them after a search in PBEsol, and corrected for its size", "program": "VASP 6.6.1, with our DFT code for the band gap and the permittivities, and pydefect 0.10.1 for the correction"}, "notes": ["Charges from +1 to −1 were calculated, in a supercell of 54 atoms whose images lie 10.3 Å apart. There, at one mean-value k-point, away from Γ, VASP relaxed ten defect structures with PBEsol, and then, with r²SCAN+rVV10, the best at each charge that the defect held. A relaxation stops, often at its first step in the second functional, once it is predicted to gain under 4 meV more in the first or 8 meV in the second, and that gain is counted. One that runs out of steps may have up to 50 meV left. The size correction (after Kumagai and Oba) uses a static permittivity of 15 to 23 by axis.", "Only the nearest neighbours are listed, so longer bonds may be left out.", "A shallow level's depth isn't the hybrid's own, since the model takes its mass and permittivity from the study in r²SCAN.", "The remaining notes are on the crystal's structure and ground state.", "The gap in r²SCAN+rVV10 is typically 20 to 30% too narrow, by our tests."], "caution": "Some of these results are doubtful; see the notes after them.", "structure": {"cell": {"a": 13.347, "b": 10.342, "c": 6.57, "beta": 89.96}, "sites": [["La", "8f", 0.1255, 0.1816, 0.0295], ["La", "8f", 0.1647, 0.422, 0.5741], ["N", "8f", 0.2058, 0.3745, 0.9164], ["Se", "4e", 0, 0.4031, 0.25], ["Se", "8f", 0.1162, 0.1308, 0.5356]], "relaxed_in": "r²SCAN+rVV10", "starting_structure": "a calculated one from the Materials Project"}, "values": {"host_band_gap_eV": 2.39, "stable_charges": [1, 0], "transition_levels": [{"charges": "+1/0", "above_valence_band_eV": 2.35, "below_conduction_band_eV": 0.04, "kind": "shallow donor"}]}, "ground_state": {"method": "r²SCAN+rVV10", "program": "our DFT code", "energy_above_hull_meV_per_atom": 0, "magnetic_order": "none"}, "notes_on_the_results": {"notes": ["VASP then ran HSE06 on two of the defect's structures and on the perfect cell, with the atoms held. Those are the states that were stable in r²SCAN or might become so, and the hybrid hasn't tested any other charge. The valence-band top is the perfect cell's highest level, moved by r²SCAN's step from its k-point to the true top, and the gap of 2.4 eV is HSE06's by our DFT code.", "As the Fermi level rises through the gap, the defect's charge goes from +1 to 0. (+1/0) is shallow: no deeper state of its electron was found, and a hydrogen-like model with a calculated band mass of 0.98 free-electron masses binds it by roughly 0.037 eV. No negative state was found to be stable in the gap.", "Counting from the valence-band top, the study from r²SCAN+rVV10's energies, in the same gap, has (+1/0) shallow, about 0.037 eV from the conduction-band bottom by a hydrogen-like model.", "At a charge of +1, it has 4 La at 2.75 to 2.78 Å and 1 N at 3.14 Å, where N had 4 La at 2.35 to 2.41 Å and 1 N at 3.04 Å.", "In HSE06 some of the charge is in a band at a charge of 0, so that state is left out.", "Much of the conduction-band bottom lies on La, whose 4f levels r²SCAN+rVV10 misplaces, so the defect's levels are less sure than usual. At a charge of −1 the extra electrons spread widely from each of the search's usual starting structures that settled in PBEsol, whose conduction band lies too low. So four distorted starting structures were relaxed again at a k-point where that band lies 0.14 eV higher. None gave a settled structure with those electrons localised in the gap. A DX centre isn't ruled out.", "These further numbers aren't settled. A state at a charge of 0 isn't counted, since some of the charge is in a band. If it is counted, then by HSE06's own states, at +1 and 0, (+1/0) lies 0.07 eV inside the conduction band. The energy of so spread an electron depends on the cell. At its one k-point, the perfect crystal's lowest empty level lies 0.34 eV above the conduction-band bottom, and the electron gains up to 0.10 eV by exchange with itself.", "Another form of this crystal is 2 meV per atom lower, so this one may be unstable to a distortion that this supercell can't hold."], "on_the_method": {"known_error": "This sort of defect wasn't checked systematically, but donors' levels deeper than 0.1 eV were 0.3 eV from measured ones on average, and anion vacancies' 0.5 eV."}}, "run_times": {"this_property": ["Our DFT code, r²SCAN single point (18 atoms, 24 k-points): 17 s on 4 vCPUs (AMD EPYC).", "Our DFT code, r²SCAN single point (18 atoms, 90 k-points): 15 s on 16 vCPUs (AMD EPYC).", "Our DFT code, r²SCAN single point with band energies, 3 runs (18 atoms, 24 k-points): from 12 s (bands at 63 k-points) to 19 s (bands at 66 k-points) on 16 vCPUs, summing to 46 s.", "Our DFT code, r²SCAN single point with band energies (18 atoms, 24 k-points, bands at 15 k-points): 21 s on 4 vCPUs (AMD EPYC).", "Our DFT code, HSE06 single point with band energies (18 atoms, 36 k-points, bands at 5 k-points): 4.5 min on 32 vCPUs (AMD EPYC).", "Our DFT code, r²SCAN single point with band energies (18 atoms, 50 k-points, bands at 4 k-points): 31 s on 4 vCPUs (AMD EPYC).", "Our DFT code, r²SCAN DFPT Γ-point phonons, permittivity and Born charges with their ground state (18 atoms, 32 k-points, further k-points of its own for the field's response): 83 s on 16 vCPUs (AMD EPYC).", "pydefect, finite-size charge corrections, 10 runs: 2 to 3 s each on 4 vCPUs (AMD EPYC), summing to 25 s.", "Its runs, timed or not, include those on the perfect crystal, and the semilocal search for the defect's structures."]}}